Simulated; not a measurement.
{"formula": "Ti5NbIr2", "space_group": "P-4m2", "property": "altermagnetism and spin splitting", "method": {"name": "r²SCAN", "program": "dft", "known_error": "Its classing of a given order agreed with a second analysis for all 137 antiferromagnets in our tests, so it is as sure as the calculated order and structure."}, "notes": ["The values leave out spin–orbit coupling."], "caution": "Some of these results are doubtful; see the notes after them.", "structure": {"cell": {"a": 5.056, "c": 4.963}, "sites": [["Ti", "1a", 0, 0, 0], ["Ti", "4k", 0.2498, 0.5, 0.2465], ["Nb", "1d", 0, 0, 0.5], ["Ir", "2g", 0, 0.5, 0.7474]], "relaxed_in": "r²SCAN", "starting_structure": "a calculated one from the Open Quantum Materials Database"}, "values": {"is_altermagnet": false, "largest_spin_moment_within_a_sphere_μB": 0.3, "best_other_order_less_best_altermagnet_meV_per_magnetic_atom": -0.2}, "ground_state": {"method": "r²SCAN", "program": "dft", "energy_above_hull_meV_per_atom": 0, "magnetic_order": "antiferromagnetic", "kind_of_order_is_decided_in_this_method": false}, "notes_on_the_results": {"notes": ["In the calculated order, spins are parallel out to 3.03 Å, and opposed in all of the Ti2–Ti2 pairs at 3.09 Å. An element's sites are numbered as they come in the structure. The real crystal's pattern can be another.", "It isn't an altermagnet, since a translation takes one spin's atoms to the other's, which makes the two spins' bands the same at every k-point. Of the orders that were searched, the best altermagnet lies within 4 meV per magnetic atom of it, which is too close to rank. That compares the best order of each sort on the structure and k-points of the search's rougher runs, and so leaves out what each gains by relaxing.", "The remaining notes are on the crystal's structure and ground state.", "The magnetic order is undecided, since the lowest states are too close to rank with confidence. DFT often gives a metal weak moments that the real one lacks, so this one's may not be real."]}}